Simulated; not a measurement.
{"formula": "Ag5Zn6Al", "space_group": "Immm", "property": "electric field gradients and quadrupole couplings", "method": {"name": "r²SCAN", "program": "dft", "known_error": "In our tests on 74 crystals, 83 quadrupole couplings of various elements lay typically 10% from the measured ones, and within 25% four times in five, though small ones can be far off."}, "notes": ["The gradients are for atoms at rest. Vzz is the tensor's principal value of largest size. A coupling is the size of eQVzz/h, for the isotope's tabulated quadrupole moment Q (Stone, IAEA, INDC(NDS)-0833, 2021). A site's number counts its element's sites in the structure's order."], "caution": "Some of these results are doubtful; see the notes after them.", "structure": {"cell": {"a": 4.061, "b": 7.471, "c": 12.219}, "sites": [["Ag", "2a", 0, 0, 0], ["Ag", "4i", 0, 0, 0.3361], ["Ag", "4j", 0.5, 0, 0.166], ["Zn", "4h", 0, 0.2493, 0.5], ["Zn", "8l", 0, 0.2503, 0.1659], ["Al", "2d", 0.5, 0, 0.5]], "relaxed_in": "r²SCAN", "starting_structure": "a calculated one from the Alexandria database"}, "values": {"sites": {"Ag1": {"Vzz_1e21_V_per_m2": 2.78, "asymmetry": 0.22}, "Ag2": {"Vzz_1e21_V_per_m2": 1.72, "asymmetry": 0.29}, "Ag3": {"Vzz_1e21_V_per_m2": 3.31, "asymmetry": 0.13}, "Zn1": {"Vzz_1e21_V_per_m2": -0.38, "asymmetry": 0.87, "isotope": "67Zn", "quadrupole_coupling_size_MHz": 1.12, "highest_NQR_line_MHz": 0.303}, "Zn2": {"Vzz_1e21_V_per_m2": null}, "Al": {"Vzz_1e21_V_per_m2": -0.29, "asymmetry": 0.38, "Vzz_axis": "along a", "isotope": "27Al", "quadrupole_coupling_size_MHz": 1.03, "highest_NQR_line_MHz": 0.301}}}, "ground_state": {"method": "r²SCAN", "program": "dft", "energy_above_hull_meV_per_atom": 38, "magnetic_order": "none"}, "notes_on_the_results": {"notes": ["In 10²¹ V/m², Vzz comes out as +0.34 (asymmetry 0.63) at Zn2. That isn't given as a value, since it changes much with the k-points.", "At Al, a coarser mesh of k-points changes the gradient by 11%.", "By Löwdin's projections, Al's p orbital along the axis of Vzz holds 1.11 electrons, and the two across it 1.12 each on average. These counts move charge from anions to cations, so they compare only between sites with like neighbours, and to about 0.03 electron. In our tests an imbalance of under 0.2 electron followed the gradient poorly.", "At Ag1, Ag2, Ag3 and Zn1, a coarser mesh of k-points may change the gradient by up to a quarter, or by 0.04 × 10²¹ V/m² where it is small.", "Where the asymmetry is near 1, Vzz's sign and axis say little.", "The remaining notes are on the crystal's structure and ground state.", "The crystal's relaxation began in space group C2/m with 12 atoms in the primitive cell, and ended within 0.03 Å of the higher symmetry of space group Immm."]}, "run_times": {"this_property": ["r²SCAN single point with electric field gradients, 2 runs (12 atoms): 8 s (540 k-points) and 15 s (1,080 k-points) on 16 vCPUs.", "r²SCAN single point (12 atoms, 480 k-points): 72 s on 16 vCPUs (Intel Xeon).", "Together these used 25 vCPU-minutes."]}}